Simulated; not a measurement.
{"series": "On chlorinated monoclinic HfO₂(-111), with 9.2 Cl per nm², one Hf atom takes one SCH₃ after another", "what_changes": "their number", "about": "These values are gathered from the members' own records, and the series may have further members that aren't given here. A pair of members is compared in the methods that have both. The methods disagree on it if two put it in opposite orders, each by more than any stated margin, and it's otherwise too close to tell if one is within that margin. Signs are counted likewise. A percentage is null where the mean size is within the margin. Agreement between methods doesn't show that they're right.", "quantities": [{"quantity": "the energy to take up the last ligand from its acid, in eV", "methods_and_checks": ["A model of a step in thermal atomic layer etching. Materials and reagents are varied systematically, so this pair needn't be a known or workable etch. Each value is the energy of its equation's right side less the left, so a large positive one is a very unfavourable step. What isn't in square brackets is a gas. Each gas is the one written molecule, though some would condense or form dimers, as those of Al and Ga do strongly. Plane-wave PAW DFT, with no zero-point terms. Learned potentials proposed the structures, r²SCAN+rVV10 converged them, and any other method is a single point on those. RPBE has no dispersion term, so can put a state that dispersion binds, as it does a large adsorbed molecule, far too high. This sort missed our check against the temperatures at which chlorosilanes and TiCl₄ begin to etch fluoride powders, which tests only an order. Over 17 cases, the energy of an atom's whole removal from one flat face in r²SCAN+rVV10 put 28 of 38 like pairs (74%) in the measured order, where the mark was 75% and chance gives 50%. Those cases rest on seven slabs, and no other ligand or sort of surface was tested. With two or more ligands on the atom, one search alone can miss a far lower form. "], "members": [{"member": "1", "note": "[surface] + CH₃SH → [Hf with 1 SCH₃] + HCl. It starts from a rebuilt surface, 0.76 eV below the prepared one in r²SCAN+rVV10, in which the Hf atom has already come out onto the surface, 3.2 Å from its site, and has 5 Cl and 1 O as neighbours. Some O and Cl have also changed sites. Its own record lists a doubt.", "r²SCAN+rVV10": 0.21, "HSE06-D3(BJ)": 0.1, "rev-vdW-DF2": 0.19, "RPBE": 0.42, "ωB97M-V": 0.24}, {"member": "2", "note": "[Hf with 1 SCH₃] + CH₃SH → [Hf with 2 SCH₃] + HCl. It starts from a rebuilt surface, 0.76 eV below the prepared one in r²SCAN+rVV10, in which the Hf atom has already come out onto the surface, 3.2 Å from its site, and has 5 Cl and 1 O as neighbours. Some O and Cl have also changed sites. With 2 SCH₃, 1 of the surface's own O has changed site. That state's energy includes this, on which the methods can differ much. With 2 SCH₃, the Hf atom has moved 3.3 Å from its place in the rebuilt surface. Its own record lists a doubt.", "r²SCAN+rVV10": 0.44, "HSE06-D3(BJ)": 0.3, "rev-vdW-DF2": 0.47, "RPBE": 1.32, "ωB97M-V": 0.38}, {"member": "3", "note": "[Hf with 2 SCH₃] + CH₃SH → [Hf with 3 SCH₃] + HCl. It starts from a rebuilt surface, 0.76 eV below the prepared one in r²SCAN+rVV10, in which the Hf atom has already come out onto the surface, 3.2 Å from its site, and has 5 Cl and 1 O as neighbours. Some O and Cl have also changed sites. With 2 SCH₃, 1 of the surface's own O has changed site. That state's energy includes this, on which the methods can differ much. With 2 SCH₃, the Hf atom has moved 3.3 Å from its place in the rebuilt surface. With 3 SCH₃, 1 of the surface's own O has changed site. That state's energy includes this, on which the methods can differ much. With 3 SCH₃, the Hf atom has moved 3.3 Å from its place in the rebuilt surface. With 3 SCH₃, a ligand is mainly bonded to a neighbouring Hf atom. Its own record lists a doubt.", "r²SCAN+rVV10": 0.32, "HSE06-D3(BJ)": 0.2, "rev-vdW-DF2": 0.28, "RPBE": 0.59, "ωB97M-V": 0.32}, {"member": "4", "note": "[Hf with 3 SCH₃] + CH₃SH → [Hf with 4 SCH₃] + HCl. It starts from a rebuilt surface, 0.76 eV below the prepared one in r²SCAN+rVV10, in which the Hf atom has already come out onto the surface, 3.2 Å from its site, and has 5 Cl and 1 O as neighbours. Some O and Cl have also changed sites. With 3 SCH₃, 1 of the surface's own O has changed site. That state's energy includes this, on which the methods can differ much. With 3 SCH₃, the Hf atom has moved 3.3 Å from its place in the rebuilt surface. With 3 SCH₃, a ligand is mainly bonded to a neighbouring Hf atom. With 4 SCH₃, 1 of the surface's own O has changed site. That state's energy includes this, on which the methods can differ much. With 4 SCH₃, the Hf atom has moved 3.3 Å from its place in the rebuilt surface. With 4 SCH₃, a ligand is mainly bonded to a neighbouring Hf atom. Its own record lists a doubt.", "r²SCAN+rVV10": 0.59, "HSE06-D3(BJ)": 0.47, "rev-vdW-DF2": 0.58, "RPBE": 0.93, "ωB97M-V": 0.57}], "agreement": {"margin": 0.03, "all methods but RPBE": {"on_each_member's_sign": {"agree": 4, "disagree": 0}, "on_each_pair's_order": {"agree": 6, "disagree": 0}}, "all methods": {"on_each_member's_sign": {"agree": 4, "disagree": 0}, "on_each_pair's_order": {"agree": 5, "disagree": 1}}, "HSE06-D3(BJ) against r²SCAN+rVV10": {"on_each_member's_sign": {"agree": 4, "disagree": 0}, "on_each_pair's_order": {"agree": 6, "disagree": 0}, "mean_difference": -0.122, "mean_absolute_difference_as_percent_of_the_mean_size": 31.4, "mean_absolute_difference_in_changes_between_members_as_percent_of_their_mean_size": 7.1}, "rev-vdW-DF2 against r²SCAN+rVV10": {"on_each_member's_sign": {"agree": 4, "disagree": 0}, "on_each_pair's_order": {"agree": 6, "disagree": 0}, "mean_difference": -0.01, "mean_absolute_difference_as_percent_of_the_mean_size": 6.4, "mean_absolute_difference_in_changes_between_members_as_percent_of_their_mean_size": 17.5}, "ωB97M-V against r²SCAN+rVV10": {"on_each_member's_sign": {"agree": 4, "disagree": 0}, "on_each_pair's_order": {"agree": 6, "disagree": 0}, "mean_difference": -0.0125, "mean_absolute_difference_as_percent_of_the_mean_size": 7.1, "mean_absolute_difference_in_changes_between_members_as_percent_of_their_mean_size": 23.0}, "RPBE against r²SCAN+rVV10": {"on_each_member's_sign": {"agree": 4, "disagree": 0}, "on_each_pair's_order": {"agree": 5, "disagree": 1}, "mean_difference": 0.425, "mean_absolute_difference_as_percent_of_the_mean_size": 109.0, "mean_absolute_difference_in_changes_between_members_as_percent_of_their_mean_size": 165.1}}}, {"quantity": "the energy for the atom to leave with its ligands, in eV", "methods_and_checks": ["A model of a step in thermal atomic layer etching. Materials and reagents are varied systematically, so this pair needn't be a known or workable etch. Each value is the energy of its equation's right side less the left, so a large positive one is a very unfavourable step. What isn't in square brackets is a gas. Each gas is the one written molecule, though some would condense or form dimers, as those of Al and Ga do strongly. Plane-wave PAW DFT, with no zero-point terms. Learned potentials proposed the structures, r²SCAN+rVV10 converged them, and any other method is a single point on those. RPBE has no dispersion term, so can put a state that dispersion binds, as it does a large adsorbed molecule, far too high. This sort missed our check against the temperatures at which chlorosilanes and TiCl₄ begin to etch fluoride powders, which tests only an order. Over 17 cases, the energy of an atom's whole removal from one flat face in r²SCAN+rVV10 put 28 of 38 like pairs (74%) in the measured order, where the mark was 75% and chance gives 50%. Those cases rest on seven slabs, and no other ligand or sort of surface was tested. With two or more ligands on the atom, one search alone can miss a far lower form. "], "members": [{"member": "1", "note": "[Hf with 1 SCH₃] → [vacancy] + HfCl₃(SCH₃). It starts from a rebuilt surface, 0.76 eV below the prepared one in r²SCAN+rVV10, in which the Hf atom has already come out onto the surface, 3.2 Å from its site, and has 5 Cl and 1 O as neighbours. Some O and Cl have also changed sites. Around the vacancy, 1 of the surface's own O has changed site. That state's energy includes this, on which the methods can differ much. Its own record lists a doubt.", "r²SCAN+rVV10": 2.73, "HSE06-D3(BJ)": 3.09, "rev-vdW-DF2": 2.32, "ωB97M-V": 2.97}, {"member": "2", "note": "[Hf with 2 SCH₃] → [vacancy] + HfCl₂(SCH₃)₂. It starts from a rebuilt surface, 0.76 eV below the prepared one in r²SCAN+rVV10, in which the Hf atom has already come out onto the surface, 3.2 Å from its site, and has 5 Cl and 1 O as neighbours. Some O and Cl have also changed sites. With 2 SCH₃, 1 of the surface's own O has changed site. That state's energy includes this, on which the methods can differ much. With 2 SCH₃, the Hf atom has moved 3.3 Å from its place in the rebuilt surface. Around the vacancy, 1 of the surface's own O has changed site. That state's energy includes this, on which the methods can differ much. Its own record lists a doubt.", "r²SCAN+rVV10": 2.98, "HSE06-D3(BJ)": 3.45, "rev-vdW-DF2": 2.51, "ωB97M-V": 3.3}, {"member": "3", "note": "[Hf with 3 SCH₃] → [vacancy] + HfCl(SCH₃)₃. It starts from a rebuilt surface, 0.76 eV below the prepared one in r²SCAN+rVV10, in which the Hf atom has already come out onto the surface, 3.2 Å from its site, and has 5 Cl and 1 O as neighbours. Some O and Cl have also changed sites. With 3 SCH₃, 1 of the surface's own O has changed site. That state's energy includes this, on which the methods can differ much. With 3 SCH₃, the Hf atom has moved 3.3 Å from its place in the rebuilt surface. With 3 SCH₃, a ligand is mainly bonded to a neighbouring Hf atom. Around the vacancy, 1 of the surface's own O has changed site. That state's energy includes this, on which the methods can differ much. Its own record lists a doubt.", "r²SCAN+rVV10": 3.34, "HSE06-D3(BJ)": 3.91, "rev-vdW-DF2": 2.87, "ωB97M-V": 3.69}, {"member": "4", "note": "[Hf with 4 SCH₃] → [vacancy] + Hf(SCH₃)₄. It starts from a rebuilt surface, 0.76 eV below the prepared one in r²SCAN+rVV10, in which the Hf atom has already come out onto the surface, 3.2 Å from its site, and has 5 Cl and 1 O as neighbours. Some O and Cl have also changed sites. With 4 SCH₃, 1 of the surface's own O has changed site. That state's energy includes this, on which the methods can differ much. With 4 SCH₃, the Hf atom has moved 3.3 Å from its place in the rebuilt surface. With 4 SCH₃, a ligand is mainly bonded to a neighbouring Hf atom. Around the vacancy, 1 of the surface's own O has changed site. That state's energy includes this, on which the methods can differ much. Its own record lists a doubt.", "r²SCAN+rVV10": 3.57, "HSE06-D3(BJ)": 4.21, "rev-vdW-DF2": 3.07, "ωB97M-V": 3.95}]}, {"quantity": "the energy of the whole removal from this site, in eV", "methods_and_checks": ["A model of a step in thermal atomic layer etching. Materials and reagents are varied systematically, so this pair needn't be a known or workable etch. Each value is the energy of its equation's right side less the left, so a large positive one is a very unfavourable step. What isn't in square brackets is a gas. Each gas is the one written molecule, though some would condense or form dimers, as those of Al and Ga do strongly. Plane-wave PAW DFT, with no zero-point terms. Learned potentials proposed the structures, r²SCAN+rVV10 converged them, and any other method is a single point on those. RPBE has no dispersion term, so can put a state that dispersion binds, as it does a large adsorbed molecule, far too high. This sort missed our check against the temperatures at which chlorosilanes and TiCl₄ begin to etch fluoride powders, which tests only an order. Over 17 cases, the energy of an atom's whole removal from one flat face in r²SCAN+rVV10 put 28 of 38 like pairs (74%) in the measured order, where the mark was 75% and chance gives 50%. Those cases rest on seven slabs, and no other ligand or sort of surface was tested. With two or more ligands on the atom, one search alone can miss a far lower form. "], "members": [{"member": "1", "note": "[surface] + CH₃SH → [vacancy] + HfCl₃(SCH₃) + HCl. It starts from a rebuilt surface, 0.76 eV below the prepared one in r²SCAN+rVV10, in which the Hf atom has already come out onto the surface, 3.2 Å from its site, and has 5 Cl and 1 O as neighbours. Some O and Cl have also changed sites. Around the vacancy, 1 of the surface's own O has changed site. That state's energy includes this, on which the methods can differ much. Its own record lists a doubt.", "r²SCAN+rVV10": 2.94, "HSE06-D3(BJ)": 3.18, "rev-vdW-DF2": 2.5, "ωB97M-V": 3.21}, {"member": "2", "note": "[surface] + 2 CH₃SH → [vacancy] + HfCl₂(SCH₃)₂ + 2 HCl. It starts from a rebuilt surface, 0.76 eV below the prepared one in r²SCAN+rVV10, in which the Hf atom has already come out onto the surface, 3.2 Å from its site, and has 5 Cl and 1 O as neighbours. Some O and Cl have also changed sites. Around the vacancy, 1 of the surface's own O has changed site. That state's energy includes this, on which the methods can differ much. Its own record lists a doubt.", "r²SCAN+rVV10": 3.63, "HSE06-D3(BJ)": 3.84, "rev-vdW-DF2": 3.16, "RPBE": 1.51, "ωB97M-V": 3.92}, {"member": "3", "note": "[surface] + 3 CH₃SH → [vacancy] + HfCl(SCH₃)₃ + 3 HCl. It starts from a rebuilt surface, 0.76 eV below the prepared one in r²SCAN+rVV10, in which the Hf atom has already come out onto the surface, 3.2 Å from its site, and has 5 Cl and 1 O as neighbours. Some O and Cl have also changed sites. Around the vacancy, 1 of the surface's own O has changed site. That state's energy includes this, on which the methods can differ much. Its own record lists a doubt.", "r²SCAN+rVV10": 4.31, "HSE06-D3(BJ)": 4.5, "rev-vdW-DF2": 3.81, "RPBE": 2.23, "ωB97M-V": 4.64}, {"member": "4", "note": "[surface] + 4 CH₃SH → [vacancy] + Hf(SCH₃)₄ + 4 HCl. It starts from a rebuilt surface, 0.76 eV below the prepared one in r²SCAN+rVV10, in which the Hf atom has already come out onto the surface, 3.2 Å from its site, and has 5 Cl and 1 O as neighbours. Some O and Cl have also changed sites. Around the vacancy, 1 of the surface's own O has changed site. That state's energy includes this, on which the methods can differ much. Its own record lists a doubt.", "r²SCAN+rVV10": 5.13, "HSE06-D3(BJ)": 5.27, "rev-vdW-DF2": 4.59, "RPBE": 3.1, "ωB97M-V": 5.47}]}]}